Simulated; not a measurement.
{"formula": "Sc6As2SeS3", "space_group": "C2/m", "property": "band gap", "method": {"name": "HSE06, without phonons or spin–orbit coupling", "program": "dft", "known_error": "In our tests HSE06 closed several narrow gaps, of up to 0.3 eV, and an optical one of 0.75 eV. A zero can also be false where the real crystal has a lower symmetry."}, "notes": ["The calculation keeps the crystal's symmetry, so it could miss a gap that needs orbitals or charges to order, or atoms to pair."], "values": {"band_gap_eV": 0.0}, "structure": {"cell": {"a": 16.469, "b": 3.775, "c": 7.563, "beta": 103.26}, "sites": [["Sc", "4i", 0.166, 0, 0.5846], ["Sc", "4i", 0.172, 0, 0.085], ["Sc", "4i", 0.4996, 0, 0.2672], ["As", "4i", 0.3338, 0, 0.6681], ["Se", "2a", 0, 0, 0], ["S", "2c", 0, 0, 0.5], ["S", "4i", 0.335, 0, 0.1661]], "relaxed_in": "r²SCAN", "starting_structure": "a calculated one from the Alexandria database"}, "ground_state": {"method": "r²SCAN", "program": "dft", "energy_above_hull_meV_per_atom": 18, "band_gap_eV": 0.0, "magnetic_order": "none"}, "run_times": {"this_property": ["HSE06 single point with band energies (12 atoms, 80 k-points, bands at 13 k-points): 35 s on 16 vCPUs (AMD EPYC)."]}}